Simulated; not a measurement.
{"material": "amorphous Al₇₉P₂₁ oxide", "nominal_atomic_percent": {"Al": 29.15, "O": 63.1, "P": 7.75}, "how_its_cells_were_made": "The learned potential PET-MAD-S 1.6 cooled 6 melts of about 103 atoms (starting temperature 3100 to 3500 K) at 69 to 77 K/ps, with its pressure corrected to DFT's, to 45% of their starting temperature, and then to 300 K in a few ps. VASP, in r²SCAN+rVV10 without spin, then relaxed each glass's atoms and volume at 0 K. Springs kept the hot anions from pairing. So fast a quench leaves more disorder than a real glass has, and the composition may really crystallise or unmix.", "cells": 6, "density": {"method": "The volume that VASP's r²SCAN+rVV10 gave after the learned potential's quench.", "known_error": "It was 4% from the measured density (root mean square) in 45 oxide glasses and dense films.", "g_per_cm3": 2.85}, "thermal_conductivity": {"method": "Calculated by the harmonic theory of Allen and Feldman, in r²SCAN+rVV10 without spin, by our plane-wave PAW DFT code. That relaxed each cell's atoms again at its volume, to 0.003 eV/Å, and found its force constants by perturbation theory, at 500 eV and Γ. They were interpolated to 4×4×4 wavevectors, with the long-ranged forces of the Born charges. A mode's diffusivity sums its couplings to the others by the heat flux, and we gave that sum's delta function a Gaussian's standard deviation of 1.5 meV, which is four spacings of the lower half of the modes. The modes have Bose–Einstein statistics, and the structure is frozen at every temperature. Anharmonicity, the long free paths of sound waves, any electrons' heat and a film's interfaces are left out.", "known_error": "It usually reads low, and it failed its check on films. For about 55 bulk oxide glasses at room temperature, it gave a median 0.8 of the measured value, and 0.65 to 1.1 for eight in ten. About a quarter of those were measured as diffusivities, which we multiplied by our own heat capacities. For 19 oxide and nitride films the median was 0.8 too, but that range was 0.5 to 1.6, and it predicted the changes between one laboratory's films no better than assuming none. In–Zn and In–Ga–Zn oxides read 0.45 to 0.75, and no oxide of Hf or Zr could be checked. Other temperatures are nearly unchecked, and the cold values can be much lower still, as Si₃N₄'s was at 100 K.", "numerical_tests": "In tests on three to fourteen oxide cells each, other k-points, a higher cutoff or HSE06 moved the value at 300 K by under 2%. Twice the atoms moved Al₂O₃'s by 2%, and SiO₂'s by −1 ± 8%. VASP's force constants, with our own sum, agreed within 3% in two cells.", "at_300_k_w_per_m_k": 1.13, "its_standard_error_over_the_cells": 0.02, "by_cell_at_300_k_w_per_m_k": {"1": 1.07, "2": 1.13, "3": 1.14, "4": 1.18, "5": 1.11, "6": 1.12}, "thermal_diffusivity_at_300_k_mm2_per_s": 0.517, "by_temperature_w_per_m_k": {"100 K": 0.474, "150 K": 0.714, "200 K": 0.895, "250 K": 1.03, "300 K": 1.13, "400 K": 1.25, "500 K": 1.33, "600 K": 1.37}}, "minimum_thermal_conductivity": {"method": "Cahill and Pohl's formula, for comparison, with the speeds of sound from Voigt's averages of VASP's r²SCAN+rVV10 elastic constants. For those a learned potential proposed how the ions follow a strain.", "known_error": "For about 75 oxides and nitrides, the value at 300 K was a median 1.0 times the measured one, and 0.7 to 1.6 for eight in ten. Such cells' Young's moduli average about a fifth under the measured ones, so the speeds are probably a tenth low.", "longitudinal_and_transverse_speeds_km_per_s": [6.97, 3.87], "at_300_k_w_per_m_k": 1.3, "at_high_temperature_w_per_m_k": 1.6}, "thermodynamics": {"method": "Our harmonic sums over the same r²SCAN+rVV10 modes of our DFT code, at constant volume.", "known_error": "They weren't checked against measurements. They leave out anharmonicity, expansion, the glass transition and the configurational entropy.", "heat_capacity_j_per_g_k": {"100 K": 0.241, "150 K": 0.404, "200 K": 0.548, "250 K": 0.667, "300 K": 0.764, "400 K": 0.903, "500 K": 0.992, "600 K": 1.05}, "vibrational_entropy_at_300_k_j_per_k_and_mole_of_atoms": 13.6, "zero_point_energy_mev_per_atom": 96.4}, "vibrations": {"method": "Our sums over the same harmonic r²SCAN+rVV10 modes and Allen–Feldman diffusivities of our DFT code, with the cells pooled. A participation ratio is 1 where all atoms share a mode's energy equally.", "known_error": "They weren't checked against measurements. In four cells of various glasses, VASP's wavenumbers agreed within about 5 cm⁻¹ (root mean square). So small a cell describes the lowest band poorly, and overstates a localised mode's participation ratio.", "columns": ["per cent of the modes", "their mean diffusivity in mm²/s", "per cent of the conductivity at 300 K", "their mean participation ratio at Γ", "per cent of the infrared intensity at Γ, by the Born charges of every cell"], "by_wavenumber_per_cm": {"0 to 100": [3.7, 1.032, 11.9, 0.4, 0.3], "100 to 200": [11.5, 0.688, 23.5, 0.47, 1.4], "200 to 300": [13.2, 0.587, 21.3, 0.48, 2.8], "300 to 400": [13.2, 0.522, 16.9, 0.47, 6.4], "400 to 500": [11.7, 0.443, 11.1, 0.46, 10.9], "500 to 600": [10.5, 0.362, 6.9, 0.41, 11.4], "600 to 700": [9.9, 0.297, 4.3, 0.36, 13.9], "700 to 800": [8.2, 0.249, 2.4, 0.28, 13.5], "800 to 900": [4.8, 0.196, 0.9, 0.13, 9.6], "900 to 1000": [3.5, 0.097, 0.2, 0.07, 5.7], "1000 to 1100": [4.0, 0.094, 0.2, 0.07, 8.5], "1100 to 1200": [4.3, 0.173, 0.3, 0.09, 11.8], "1200 to 1300": [1.5, 0.174, 0.1, 0.06, 3.5], "1300 to 1400": [0.1, 0.018, 0.0, 0.02, 0.2]}}, "dielectric_response": {"method": "Perturbation theory in r²SCAN+rVV10 by our DFT code, on a shifted 2×2×2 mesh, with the ions' part from the harmonic modes at Γ. One soft mode can dominate that part in a cell, so these are medians over every cell.", "known_error": "These weren't themselves checked against measurements. In 356 oxide cells both constants were a median 2% above those of a method in VASP, whose static constant erred by about 25% against measured oxides. That one was 1.6 to 1.8 times too high for five of nine films with much La or Zr, and only 0.4 to 0.6 of the four highest measured constants, those of Nb₂O₅, SrTa₂O₆, LaLuO₃ and a bismuth borate.", "electronic_dielectric_constant": 2.55, "static_dielectric_constant": 6.86, "mean_born_charges_e": {"Al": 2.75, "O": -1.71, "P": 3.54}}, "run_times": ["r²SCAN+rVV10 relaxation, perturbation theory with a field and Allen–Feldman sums in our DFT code, 6 runs (103 atoms): 361 to 417 s each on 16 vCPUs (AMD EPYC, Intel Xeon)."]}